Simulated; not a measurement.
{"title": "First ligand exchange, on AlN(10-10), with one NH₂ on each top Al and one H on each top N: AlH₃(NEtMe₂) binds at N–H and loses H as H₂", "sort": "first ligand exchange", "process": "Steps of this sort occur in a precursor's half-cycle of atomic layer deposition. These molecules and this surface are one of many combinations that were calculated for comparison, and need not be a working process.", "equation": "N–H* + AlH₃(NEtMe₂) → N–AlH₂(NEtMe₂)* + H₂", "notation": "A star marks what is bound to the surface. NEtMe₂ is ethyldimethylamine.", "surface": "AlN(10-10), with one NH₂ on each top Al and one H on each top N", "molecules": ["AlH₃(NEtMe₂), (ethyldimethylamine)trihydridoaluminium (DMEAA)", "H₂, hydrogen"], "series": [{"series": "on several surfaces: AlH₃(NEtMe₂) binds at X–H and loses H as H₂", "what_changes": "the surface", "here": "AlN(10-10), with one NH₂ on each top Al and one H on each top N"}, {"series": "on AlN(10-10), with one NH₂ on each top Al and one H on each top N: a precursor of Al binds at N–H and loses H as H₂", "what_changes": "the rest of the precursor", "here": "AlH₃(NEtMe₂)"}], "method": {"slab": "The slab was cut from the bulk crystal, with 4 bilayers and the same ending on its back. That and the lowest 2 bilayers are held. The best arrangements from annealing with the learned potential PET-MAD-S were at most 0.01 eV lower in DFT. The cell has r²SCAN+rVV10's own lattice constants. For this record DFT relaxed all but the 72 held atoms of the slab's 144 (Al₄₈N₆₀H₃₆), in a periodic cell of 10.56 by 9.95 Å at 118° (0.93 nm²) that is 32.5 Å high. Any DFT that went into making the slab beforehand, as for its lattice constants, was done in our DFT code, another plane-wave PAW code.", "dft": "Plane-wave PAW DFT in VASP 6.6.1, with a cutoff of 500 eV, the Γ point alone, Gaussian smearing of 0.01 eV and a dipole correction. Each gas is one molecule in a box, at the same cutoff. The PAW datasets are VASP's Al, C_GW_new, H_GW and N_GW_new, whose projectors are applied in real space on slabs. Structures were converged on r²SCAN+rVV10's own forces, to 0.03 eV/Å unless a doubt says otherwise, by our optimiser, in which a learned potential only chooses the next point. Each energy is then a single point from a fresh start, with its total moment held at a whole number. Where a closed shell on a slab had orbitals that polarise easily, or a narrow gap, a start with opposed moments was tried too, and a triplet if that won, if the gap was narrow or, in r²SCAN+rVV10, if one atom had filled and empty levels close together. A molecule with a small gap was tried at other total moments. Other methods began from r²SCAN+rVV10's moments, and on a slab kept an open shell's total. The lowest state is given, and that search can miss a lower one. The values in HSE06-D3(BJ), rev-vdW-DF2 and RPBE are such single points on r²SCAN+rVV10's structures, and not those methods' own minima or saddles. RPBE has no dispersion term, so can put a state that dispersion binds, as it does a large adsorbed molecule, far too high. Short launches in RPBE start each run, seed its spins, and print the charges of r²SCAN+rVV10's orbitals, which they then hold still. Their energies and forces, of which VASP can warn, aren't used.", "search": "Paths were searched with the potential PET-MAD (PET-MAD-S 1.6, learned from r²SCAN without spin), with D3(BJ) added. From 28 choices of reacting atoms it relaxed 309 poses with the bonds half made, tried to climb from 41 of them to saddles, and drove the bonds from 20 other starts, and found 31 paths, repeats included. The choices were of these sorts: at an NH₂ bonded to one Al, with that group's own hydrogen; at an NH bonded to three Al, with that group's own hydrogen; at an NH₂ bonded to one Al, with the proton of a neighbour, an NH₂ bonded to one Al; at an NH bonded to three Al, with the proton of a neighbour, an NH₂ bonded to one Al; at an NH₂ bonded to one Al, with the proton of a neighbour, an NH bonded to three Al; at an NH bonded to three Al, with the proton of a neighbour, an NH bonded to three Al; at an NH bonded to three Al, with that group's own hydrogen, from a start that also touches an NH₂ bonded to one Al; at an NH₂ bonded to one Al, with that group's own hydrogen, from a start that also touches an NH bonded to three Al; and 2 more. A second learned potential made 185 further searches for saddles and relaxed 200 poses of the adsorbed gas. 10 of the lowest paths were then tried in DFT. The record gives one that runs downhill from the gas if there is one, and otherwise the lowest, preferring those without side reactions. Each saddle has a negative curvature in DFT, and was followed down on both sides. A lower path, or another reaction altogether, may exist. Any barrier between the gas and the path's start wasn't searched for in DFT.", "zero_point_terms": "They are harmonic, from the vibrations of 14 atoms at and around the reacting bonds, with all the others held. Each is for r²SCAN+rVV10's own states, and needn't suit a method whose value is between others. None is given for a value whose free molecule isn't wholly among those atoms. DFT's are from central differences of 0.03 Å, which soften the turning of an X–H, so that a free H₂'s or HF's reads up to about 200i cm⁻¹. "}, "known_errors": ["This sort of step missed our check against measurements. Against 4 measured apparent activation energies, of silanes with silica's OH and of water with Al–CH₃, with zero-point terms added, r²SCAN+rVV10 was off by 0.27 eV on average (31% of their mean size), and too low in 2. On the same structures the error was 0.26 eV (30%) in HSE06-D3(BJ), 0.28 eV (33%) in rev-vdW-DF2, 0.48 eV (56%) in RPBE. Of 5 differences over 0.3 eV between those cases, r²SCAN+rVV10 had the right sign in 3, and was off by 0.45 eV (55%) on average. One reference was measured in supercritical CO₂, and one is our slope through two measured rates. No barrier of a metal precursor, or on a nitride, was checked. As a rough test of energies, one molecule's ligand exchanges in r²SCAN+rVV10 released this share of a whole cycle's measured heat, which includes the film's condensation: 72% for Al₂O₃. These checks, and any counts of repeated searches, are from calculations in our DFT code, another code. On our DFT code's structures for 81 cases, VASP's barriers and energies differed from that code's by a mean 0.016 eV in r²SCAN+rVV10 (1.4% of their mean size), by 0.009 eV or less in HSE06-D3(BJ) and RPBE (under 1%), and by 0.031 eV in rev-vdW-DF2 (3%). In the 38 quickest of 64 cases that were repeated whole, r²SCAN+rVV10's values differed by a median 0.013 eV (1%). But three of those searches ended with another path or site, and had values up to fourfold, or 1.5 eV, apart.", "In 97 random steps of this kind, searched with one potential, a second search with twice the tries found a path more than 0.1 eV lower, or one with no barrier, in 16, where barriers averaged 0.9 eV. Three slower ones hadn't ended, and neither search can find a mechanism that wasn't among its routes.", "In our DFT code, a finer k-mesh moved barriers and reaction energies by under 0.01 eV on average (under 1%), and by 0.17 eV at most.", "Energies are electronic ones, extrapolated to no smearing, with no zero-point, thermal or entropy terms and no spin–orbit coupling. They hold for this slab and coverage, and the slab's size wasn't varied for this case."], "doubts": ["Some of these results are doubtful; see the notes after them."], "reacting_bonds": {"site_and_mechanism": "at an NH₂ bonded to one Al, with the proton of a neighbour, an NH bonded to three Al", "bonds_to_form": ["H118–H147", "Al145–N103"], "bonds_to_break": ["N94–H118", "Al145–H147"]}, "outcome": "One saddle was found on the path.", "values": [{"quantity": "barrier", "definition": "The energy of the saddle less that of the adsorbed complex. The path itself starts 0.58 eV above the latter, and no barrier between those two was calculated.", "eV": {"r²SCAN+rVV10": 0.82, "HSE06-D3(BJ)": 0.91, "rev-vdW-DF2": 0.85, "RPBE": 1.06}, "agreement": "The slab's 3 methods with dispersion span 0.09 eV, or 11% of r²SCAN+rVV10's value.", "zero_point_term_to_add_eV": {"r²SCAN+rVV10": -0.13}}, {"quantity": "saddle's energy from the gas", "definition": "The energy of the saddle less that of the reactants apart. It's negative where the saddle lies below the gas's level.", "eV": {"r²SCAN+rVV10": -0.19, "HSE06-D3(BJ)": -0.22, "rev-vdW-DF2": -0.05, "RPBE": 1.06}, "agreement": "The slab's 3 methods with dispersion agree on the sign, and span 0.17 eV, or 89% of r²SCAN+rVV10's value. RPBE, without dispersion, has the opposite sign to r²SCAN+rVV10."}, {"quantity": "reverse barrier", "definition": "The energy of the saddle less that of the path's end.", "eV": {"r²SCAN+rVV10": 0.88, "HSE06-D3(BJ)": 0.88, "rev-vdW-DF2": 0.9, "RPBE": 0.93}, "agreement": "The slab's 3 methods with dispersion span 0.02 eV, or 2% of r²SCAN+rVV10's value.", "zero_point_term_to_add_eV": {"r²SCAN+rVV10": -0.01}}, {"quantity": "adsorption energy", "definition": "The energy of the adsorbed complex less that of the reactants apart. It's negative where the gas binds, before it reacts. Only places near the reacting sites were searched.", "eV": {"r²SCAN+rVV10": -1.01, "HSE06-D3(BJ)": -1.14, "rev-vdW-DF2": -0.9, "RPBE": 0.0}, "agreement": "The slab's 3 methods with dispersion agree on the sign, and span 0.24 eV, or 24% of r²SCAN+rVV10's value."}, {"quantity": "reaction energy", "definition": "The energy of the products apart less that of the reactants apart. It's negative where the step releases energy. The surface after was relaxed from this path's end, and may not be in its lowest form.", "eV": {"r²SCAN+rVV10": -1.01, "HSE06-D3(BJ)": -1.03, "rev-vdW-DF2": -0.93, "RPBE": -0.1}, "agreement": "The slab's 3 methods with dispersion agree on the sign, and span 0.10 eV, or 10% of r²SCAN+rVV10's value. RPBE, without dispersion, has the same sign as r²SCAN+rVV10."}, {"quantity": "reaction energy to the lowest product found", "definition": "The same equation's energy, to the lowest product found, which DFT relaxed from a like state that this or another case had reached on the same face. This case's series take this value. Its route or site, before it relaxed: with the Al on three N, and its NEtMe₂ come loose from it, which the equation doesn't show. In it N94 is bonded to Al75, Al77, Al88 and Al145; N103 is bonded to H105, H104, Al87 and Al145; Al145 is bonded to H148, H146, N94, N103 and N106.", "eV": {"r²SCAN+rVV10": -1.82, "HSE06-D3(BJ)": -1.93, "rev-vdW-DF2": -1.72, "RPBE": -0.75}, "agreement": "The slab's 3 methods with dispersion agree on the sign, and span 0.21 eV, or 12% of r²SCAN+rVV10's value. RPBE, without dispersion, has the same sign as r²SCAN+rVV10."}, {"quantity": "reaction energy before anything leaves", "definition": "The energy of the path's end less that of the reactants apart.", "eV": {"r²SCAN+rVV10": -1.07, "HSE06-D3(BJ)": -1.11, "rev-vdW-DF2": -0.95, "RPBE": 0.12}, "agreement": "The slab's 3 methods with dispersion agree on the sign, and span 0.16 eV, or 15% of r²SCAN+rVV10's value. RPBE, without dispersion, has the opposite sign to r²SCAN+rVV10."}, {"quantity": "desorption energy of what leaves", "definition": "The energy of the products apart less that of the path's end. It includes the surface's relaxation afterwards, and no barrier to it was searched for.", "eV": {"r²SCAN+rVV10": 0.06, "HSE06-D3(BJ)": 0.08, "rev-vdW-DF2": 0.03, "RPBE": -0.22}, "agreement": "The slab's 3 methods with dispersion agree on the sign, and span 0.05 eV. RPBE, without dispersion, has the opposite sign to r²SCAN+rVV10.", "zero_point_term_to_add_eV": {"r²SCAN+rVV10": -0.1}}], "rate_constants": {"about": "log₁₀ of rates in s⁻¹ over one saddle at one site, by harmonic transition-state theory. Each takes its method's energies, and r²SCAN+rVV10's quantum vibrations of the atoms that the zero-point terms cover, with those under 50 cm⁻¹ raised to that. The spread is that of the methods with dispersion. It isn't the whole error, since tunnelling, other paths, anharmonic motion and the other atoms' entropy are left out. None is given where a barrier is too low for the theory, or from a molecule that the method binds by under 3kT. They haven't been checked against measurements, and aren't rates of growth or etching.", "tables": [{"of": "From the adsorbed complex over the saddle. The molecule can desorb instead, so this doesn't rank gases by how readily they react.", "rates": [{"celsius": 100, "log10_per_second": {"r²SCAN+rVV10": 3.3, "HSE06-D3(BJ)": 2.1, "rev-vdW-DF2": 2.9, "RPBE": null}, "spread_in_decades": 1.2}, {"celsius": 200, "log10_per_second": {"r²SCAN+rVV10": 5.3, "HSE06-D3(BJ)": 4.3, "rev-vdW-DF2": 5.0, "RPBE": null}, "spread_in_decades": 1.0}, {"celsius": 300, "log10_per_second": {"r²SCAN+rVV10": 6.6, "HSE06-D3(BJ)": 5.8, "rev-vdW-DF2": 6.4, "RPBE": null}, "spread_in_decades": 0.8}, {"celsius": 400, "log10_per_second": {"r²SCAN+rVV10": 7.5, "HSE06-D3(BJ)": 6.8, "rev-vdW-DF2": 7.3, "RPBE": null}, "spread_in_decades": 0.7}]}]}, "notes": ["HSE06-D3(BJ)'s exact exchange is on VASP's coarser grid (PRECFOCK = Fast). "], "states": {"about": "All of these are r²SCAN+rVV10's, unless a key names another method. An atom's number is its place in the cell, and a bonded neighbour is any atom within about 1.3 times the sum of the covalent radii, which at a saddle can be a mere contact. Energies count from the surface before the step, with any arriving gas far away. An imaginary wavenumber is from DFT's curvature along a direction that the optimiser's model gave, so its size is roughly a lower limit. Stiff vibrations are the harmonic ones above 1300 cm⁻¹, of the atoms around the reacting bonds alone. A slab's gap and edges are those of the whole thin slab at its k-points, surface states and underside included, so they aren't the material's own. Where a molecule has no bound empty level, its LUMO is a state of its box. The dipole is the whole cell's, and is positive where its positive end is on top. Bader's charges are from VASP's smooth valence density, in basins that critic2 found, and in tests lay up to 0.23 e from those of our DFT code (about 6% of Si's, and 10% of H's). ", "in_order": [{"state": "the surface before the step", "is": "a minimum", "lengths_Å": {"N94–H118": 1.03}, "stiff_vibrations_per_cm": [1570, 3304, 3453, 3553], "bonded_neighbours_Å": {"N94": "H118 1.03, Al75 1.88, Al77 1.88, Al88 1.90", "N103": "H105 1.01, H104 1.02, Al87 1.83", "H118": "N94 1.03"}, "bader_charges_e": {"N94": -2.08, "N103": -1.63, "H118": 0.46}, "gap_eV": {"r²SCAN+rVV10": 4.14, "HSE06-D3(BJ)": 4.89}, "band_edges_from_the_vacuum_eV": {"r²SCAN+rVV10": {"highest_filled": -5.28, "lowest_empty": -1.14}, "HSE06-D3(BJ)": {"highest_filled": -5.95, "lowest_empty": -1.06}}, "dipole_e_Å": 0.0}, {"state": "the arriving gas", "is": "a molecule of AlC₄H₁₄N", "lengths_Å": {"Al145–H147": 1.6}, "stiff_vibrations_per_cm": [1838, 1841, 1862], "bonded_neighbours_Å": {"Al145": "H148 1.60, H146 1.60, H147 1.60, N151 2.05", "H147": "Al145 1.60"}, "bader_charges_e": {"Al145": 2.22, "H147": -0.75}, "homo_lumo_gap_eV": {"r²SCAN+rVV10": 5.97, "HSE06-D3(BJ)": 6.22}}, {"state": "the adsorbed complex", "is": "a minimum off the path, the lowest that was found with the gas whole, which may lie at another site", "energy_eV": -1.01, "lengths_Å": {"Al145–H147": 1.63, "Al145–N103": 2.1, "Al145–H105": 2.48}, "stiff_vibrations_per_cm": [1540, 1749, 1765, 1780, 3338, 3432, 3440], "bonded_neighbours_Å": {"N103": "H105 1.02, H104 1.02, Al87 1.89, Al145 2.10", "H105": "N103 1.02", "Al145": "H148 1.62, H146 1.62, H147 1.63, N103 2.10, N151 2.25", "H147": "Al145 1.63"}, "bader_charges_e": {"N103": -1.72, "H105": 0.44, "Al145": 2.27, "H147": -0.72, "sum over the atoms from the gas": 0.06}, "gap_eV": {"r²SCAN+rVV10": 4.04, "HSE06-D3(BJ)": 4.82}, "dipole_e_Å": 0.01}, {"state": "the path's start", "is": "a minimum", "energy_eV": -0.44, "lengths_Å": {"H118–H147": 1.58, "Al145–N103": 2.14, "N94–H118": 1.05, "Al145–H147": 1.7}, "other_bonds_since_the_reactants": "N97–Al145 formed"}, {"state": "the saddle", "is": "a saddle", "energy_eV": -0.19, "lengths_Å": {"H118–H147": 0.97, "Al145–N103": 2.03, "N94–H118": 1.38, "Al145–H147": 1.86}, "angles_deg": {"N94–H118–H147": 170, "Al145–H147–H118": 136, "H147–Al145–N103": 79}, "imaginary_wavenumber_per_cm": 711, "stiff_vibrations_per_cm": [1320, 1370, 1552, 1575, 1643, 1874, 3348, 3448], "bonded_neighbours_Å": {"N94": "Al75 1.84, Al77 1.84, Al88 1.86", "N103": "H105 1.02, H104 1.03, Al87 1.90, Al145 2.03", "H118": "H147 0.97", "Al145": "H148 1.65, H146 1.66, H147 1.86, N103 2.03, N97 2.12, N151 2.25", "H147": "H118 0.97, Al145 1.86"}, "bader_charges_e": {"N94": -2.19, "N103": -1.68, "H118": 0.32, "Al145": 2.34, "H147": -0.52}, "gap_eV": {"r²SCAN+rVV10": 3.46, "HSE06-D3(BJ)": 4.08}, "dipole_e_Å": -0.01, "other_bonds_since_the_reactants": "N97–Al145 formed"}, {"state": "the path's end", "is": "a minimum", "energy_eV": -1.07, "lengths_Å": {"H118–H147": 0.75, "Al145–N103": 1.92, "N94–H118": 3.61, "Al145–H147": 3.04}, "stiff_vibrations_per_cm": [1603, 1756, 1829, 3173, 3212, 4185], "bonded_neighbours_Å": {"N94": "Al75 1.80, Al77 1.81, Al88 1.83", "N103": "H105 1.03, H104 1.04, Al87 1.92, Al145 1.92", "H118": "H147 0.75", "Al145": "H148 1.61, H146 1.62, N103 1.92, N97 2.07, N151 2.30", "H147": "H118 0.75"}, "bader_charges_e": {"N94": -2.33, "N103": -1.79, "H118": -0.04, "Al145": 2.32, "H147": 0.01}, "gap_eV": {"r²SCAN+rVV10": 3.79, "HSE06-D3(BJ)": 4.4}, "dipole_e_Å": 0.38, "other_bonds_since_the_reactants": "N97–Al145 formed"}, {"state": "the surface after the step", "is": "a minimum", "lengths_Å": {"Al145–N103": 1.92}, "stiff_vibrations_per_cm": [1602, 1743, 1810, 3118, 3216], "bonded_neighbours_Å": {"N94": "Al75 1.80, Al77 1.81, Al88 1.83", "N103": "H105 1.03, H104 1.04, Al87 1.92, Al145 1.92", "Al145": "H148 1.61, H146 1.62, N103 1.92, N97 2.08, N151 2.29"}, "bader_charges_e": {"N94": -2.33, "N103": -1.79, "Al145": 2.32}, "gap_eV": {"r²SCAN+rVV10": 3.74, "HSE06-D3(BJ)": 4.39}, "band_edges_from_the_vacuum_eV": {"r²SCAN+rVV10": {"highest_filled": -4.52, "lowest_empty": -0.78}, "HSE06-D3(BJ)": {"highest_filled": -5.09, "lowest_empty": -0.7}}, "dipole_e_Å": 0.36, "other_bonds_since_the_reactants": "N97–Al145 formed"}, {"state": "the leaving gas", "is": "a molecule of H₂", "lengths_Å": {"H118–H147": 0.74}, "stiff_vibrations_per_cm": [4379], "bonded_neighbours_Å": {"H118": "H147 0.74", "H147": "H118 0.74"}, "bader_charges_e": {"H118": -0.02, "H147": 0.02}, "homo_lumo_gap_eV": {"r²SCAN+rVV10": 10.86, "HSE06-D3(BJ)": 11.46}}]}, "structures": {"about": "Positions in Å of the reacting groups and the atoms that hold them, with the vacuum along +z. The slab is periodic in its plane, so two bonded atoms may be printed a cell apart. The minima and saddles are r²SCAN+rVV10's.", "the path's start": "Al75 0.40 5.86 16.58; Al77 3.11 7.33 16.59; Al87 0.60 8.77 17.53; Al88 2.95 4.36 17.52; N94 2.06 6.03 17.42; N97 -1.83 6.96 19.31; N103 0.84 8.50 19.37; H104 1.85 8.43 19.54; H105 0.55 9.34 19.87; H118 1.76 6.20 18.41; Al145 -0.11 7.03 20.60; H146 -0.82 5.75 21.43; H147 0.81 5.96 19.65; H148 -0.82 8.32 21.39; C149 1.90 9.46 22.54; C150 2.47 8.08 22.22; N151 1.46 6.99 22.20; C152 0.72 6.96 23.47; C153 2.18 5.72 22.06; H154 2.67 10.22 22.34; H155 1.62 9.55 23.58; H156 1.02 9.67 21.94; H157 2.97 8.08 21.25; H158 3.24 7.83 22.97; H159 0.07 7.84 23.54; H160 0.09 6.08 23.48; H161 1.42 6.94 24.32; H162 1.46 4.92 21.93; H163 2.81 5.53 22.94; H164 2.81 5.77 21.17", "the saddle": "Al75 0.43 5.86 16.58; Al77 3.09 7.30 16.61; Al87 0.61 8.76 17.51; Al88 2.93 4.41 17.53; N94 2.04 6.04 17.45; N97 -1.76 6.98 19.31; N103 0.85 8.50 19.38; H104 1.86 8.43 19.52; H105 0.60 9.38 19.84; H118 1.48 6.10 18.71; Al145 -0.08 7.14 20.58; H146 -0.55 5.70 21.25; H147 0.99 6.02 19.54; H148 -0.84 8.31 21.46; C149 1.90 9.54 22.54; C150 2.52 8.20 22.19; N151 1.56 7.07 22.11; C152 0.85 6.93 23.40; C153 2.34 5.84 21.89; H154 2.65 10.33 22.40; H155 1.58 9.58 23.58; H156 1.03 9.76 21.92; H157 3.04 8.25 21.23; H158 3.29 7.95 22.94; H159 0.18 7.78 23.54; H160 0.25 6.02 23.36; H161 1.57 6.87 24.23; H162 1.65 5.01 21.76; H163 3.01 5.65 22.73; H164 2.93 5.96 20.97", "the path's end": "Al75 0.45 5.86 16.60; Al77 3.08 7.28 16.61; Al87 0.62 8.73 17.50; Al88 2.90 4.47 17.55; N94 2.03 6.07 17.43; N97 -1.83 7.11 19.33; N103 0.90 8.18 19.33; H104 1.28 7.24 19.13; H105 1.73 8.72 19.62; H118 0.45 4.62 20.34; Al145 -0.55 8.15 20.59; H146 -0.75 6.95 21.66; H147 0.29 5.23 20.76; H148 -1.42 9.50 20.63; C149 1.01 11.22 21.35; C150 1.64 10.08 22.13; N151 0.76 8.91 22.32; C152 -0.23 9.20 23.37; C153 1.60 7.79 22.77; H154 1.71 12.06 21.29; H155 0.09 11.58 21.80; H156 0.77 10.91 20.33; H157 2.52 9.73 21.58; H158 1.99 10.43 23.11; H159 -0.84 10.05 23.07; H160 -0.87 8.33 23.49; H161 0.27 9.42 24.32; H162 0.97 6.93 22.99; H163 2.18 8.06 23.66; H164 2.30 7.52 21.96"}, "notes_on_the_results": {"doubts": ["The path's start lies 0.58 eV above the adsorbed complex. No path up to it was converged, so a higher saddle may lie there. Or a much easier way may start from that complex."]}, "run_times": ["search for the step's paths with the learned potential PET-MAD and D3(BJ) (164 atoms): 12,949 s on 16 vCPUs (AMD EPYC).", "first guesses at the step's saddles with the learned potential PET-MAD and D3(BJ) (164 atoms): 679 s on 16 vCPUs (AMD EPYC).", "searches for saddles and their ends with a learned potential, and not DFT, 3 runs (164 atoms): 49 to 384 s each on one shared H100.", "turning groups about their bonds, with no energies: 4 s on 4 vCPUs (AMD EPYC).", "relaxations with a learned potential, and not DFT, 2 runs (162 to 164 atoms): 40 to 77 s each on one shared H100.", "checks of the proposed structures with the learned potential PET-MAD and D3(BJ), 2 runs (164 atoms): 44 to 214 s each on 8 vCPUs (AMD EPYC, Intel Xeon).", "r²SCAN+rVV10 relaxation in VASP, with the learned potential PET-MAD choosing the steps, 11 runs (144 to 164 atoms): 227 to 1,333 s each on 32 vCPUs (AMD EPYC, Intel Xeon).", "r²SCAN+rVV10 single point in VASP, after a rough start in RPBE, 14 runs (144 to 164 atoms): 194 to 398 s each on 32 vCPUs (AMD EPYC, Intel Xeon).", "r²SCAN+rVV10 relaxation of a molecule in VASP, with the learned potential PET-MAD choosing the steps, 2 runs (2 to 20 atoms): 131 to 1,110 s each on 8 vCPUs (AMD EPYC).", "r²SCAN+rVV10 single point of a molecule in VASP, after a rough start in RPBE, 2 runs (2 to 20 atoms): 78 to 174 s each on 8 vCPUs (AMD EPYC, Intel Xeon).", "r²SCAN+rVV10 search for saddles and their ends in VASP, with the learned potential PET-MAD choosing the steps (164 atoms): 7,711 s on 32 vCPUs (Intel Xeon).", "search for the lowest product with the learned potential PET-MAD and D3(BJ) (164 atoms): 908 s on 16 vCPUs (Intel Xeon).", "relaxations with the learned potential PET-MAD and D3(BJ) (162 atoms): 261 s on 16 vCPUs (AMD EPYC).", "rev-vdW-DF2 single point in VASP, after a rough start in RPBE, 6 runs (144 to 164 atoms): 161 to 636 s each on 16 vCPUs (AMD EPYC, Intel Xeon).", "RPBE single point in VASP, after a rough start in RPBE, 6 runs (144 to 164 atoms): 150 to 575 s each on 16 vCPUs (AMD EPYC).", "HSE06-D3(BJ) single point in VASP, after a rough start in RPBE, 6 runs (144 to 164 atoms): 419 to 721 s each on 32 vCPUs (AMD EPYC, Intel Xeon).", "rev-vdW-DF2 single point of a molecule in VASP, after a rough start in RPBE, 2 runs (2 to 20 atoms): 32 to 76 s each on 8 vCPUs (AMD EPYC, Intel Xeon).", "RPBE single point of a molecule in VASP, after a rough start in RPBE, 2 runs (2 to 20 atoms): 18 to 40 s each on 8 vCPUs (AMD EPYC).", "HSE06-D3(BJ) single point of a molecule in VASP, after a rough start in RPBE, 2 runs (2 to 20 atoms): 23 to 64 s each on 8 vCPUs (AMD EPYC).", "r²SCAN+rVV10 force constants by finite differences in VASP, 5 runs (144 to 164 atoms): 3,615 to 7,305 s each on 32 vCPUs (AMD EPYC, Intel Xeon).", "r²SCAN+rVV10 force constants by finite differences in VASP, 2 runs (2 to 20 atoms): 296 to 2,001 s each on 8 vCPUs (AMD EPYC)."]}